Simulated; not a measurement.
{"formula": "Ba2YInO5", "space_group": "Cmc2_1", "property": "lattice thermal conductivity", "of": {"temperature_K": 600}, "method": {"name": "the phonons' Boltzmann equation with three-phonon, four-phonon and isotope scattering, and wave-like tunnelling between branches, on forces from r²SCAN", "program": "The DFT code, phono3py 4.13 and FourPhonon 1.3, with our own scripts for the force constants", "known_error": "In our test of r²SCAN near 300 K on 7 crystals with such strongly damped phonons, it was typically a factor of 1.4 from the measured value, and mostly too low."}, "notes": ["The crystal is taken as perfectly ordered, and any mixing of its elements on one kind of site, as in a solid solution, would usually lower the conductivity, and greatly if their masses differ widely.", "The conductivity is a mean over directions, for the perfect lattice as it is at 0 K, whether or not that survives to this temperature.", "The force constants were fitted to the forces in 78 randomly displaced supercells, with Born charges found by perturbation theory with r²SCAN.", "The strongest bonds set the cubic forces' share, which says little of a loosely held atom.", "The carriers' medians are weighted by the heat that each mode carries, and that of the free path needn't be the product of the other two. These medians follow whichever modes still carry the heat, so more scattering can raise them.", "The carriers' speed along a direction is only its part that way, and the figures that name no direction are of the mean.", "Branches are counted from the lowest at each wavevector.", "The phonons' mesh has 390 wavevectors, and a listed mode's share of the heat is that of all its equivalent wavevectors together. The modes nearest Γ also stand for the longer waves that the mesh misses, so their shares, and those of the lowest frequencies, depend on the mesh. The four-phonon rates are sampled at random, so the lifetime and share of a mode that is scattered mostly that way can be far off.", "Tunnelling between branches is in the conductivity, and is left out of the shares of the heat and of the medians.", "An element's sites are numbered in the order in which the structure lists them.", "Wavevectors q are in the reciprocal axes of the conventional cell.", "The remaining notes are on the crystal's structure and ground state.", "The gap in r²SCAN is typically 20 to 30% too narrow, by our tests."], "caution": "Some of these results are doubtful; see the notes after them.", "values": {"conductivity_W_per_m_K": 1.4, "conductivity_by_axis_W_per_m_K": {"a": 2.1, "b": 1.2, "c": 1.0}, "isotopically_pure_conductivity_W_per_m_K": 1.4, "conductivity_in_100_nm_grains_W_per_m_K": 1.3, "conductivity_by_axis_within_one_100_nm_grain_W_per_m_K": {"a": 1.9, "b": 1.1, "c": 0.9}, "frequency_below_which_heat_is_carried_in_100_nm_grains_cm-1": {"50%": 70, "90%": 221}, "percent_of_heat_by_the_lowest_three_branches_in_100_nm_grains": 41, "lattice_thermal_diffusivity_mm2_per_s": 0.6, "isochoric_heat_capacity_MJ_per_m3_K": 2.39, "heat_carriers": {"median_free_path_nm": 5.4, "median_speed_km_per_s": 2.1, "median_lifetime_ps": 2.5, "percent_of_heat_capacity_that_carries_half_the_heat": 1.3}, "heat_carriers_along_the_best_direction": {"median_speed_km_per_s": 1.7, "median_lifetime_ps": 1.9, "percent_of_heat_capacity_that_carries_half_the_heat": 1.8}, "heat_carriers_along_the_worst_direction": {"median_speed_km_per_s": 1.7, "median_lifetime_ps": 4.3, "percent_of_heat_capacity_that_carries_half_the_heat": 0.27}, "frequency_below_which_heat_is_carried_cm-1": {"50%": 57, "90%": 196}, "percent_of_heat_by_frequency_cm-1": {"0 to 50": 46, "50 to 100": 29, "100 to 150": 12, "150 to 200": 4, "200 to 250": 2, "250 to 300": 2, "300 to 350": 1, "over 350": 5}, "percent_of_heat_by_branch": {"1": 14, "2": 23, "3": 12, "4": 7, "5": 3, "6": 4, "7 to 54": 38}, "modes_that_carry_the_most_heat": [{"branch": 2, "at": "q = (1/13, 0, 0)", "equivalent_wavevectors": 2, "frequency_cm-1": 21, "speed_km_per_s": 2.9, "lifetime_ps": 33, "percent_of_heat": 4.0}, {"branch": 2, "at": "q = (0, 1/3, 0)", "equivalent_wavevectors": 2, "frequency_cm-1": 22, "speed_km_per_s": 2.6, "lifetime_ps": 28, "percent_of_heat": 3.1}, {"branch": 2, "at": "q = (1/13, 0, 1/5)", "equivalent_wavevectors": 4, "frequency_cm-1": 26, "speed_km_per_s": 2.8, "lifetime_ps": 16, "percent_of_heat": 2.8}, {"branch": 2, "at": "q = (0, 0, 1/5)", "equivalent_wavevectors": 2, "frequency_cm-1": 17, "speed_km_per_s": 2.8, "lifetime_ps": 29, "percent_of_heat": 2.5}, {"branch": 2, "at": "q = (0, 1/3, 1/5)", "equivalent_wavevectors": 4, "frequency_cm-1": 25, "speed_km_per_s": 2.5, "lifetime_ps": 15, "percent_of_heat": 2.3}, {"branch": 3, "at": "q = (1/13, 0, 0)", "equivalent_wavevectors": 2, "frequency_cm-1": 38, "speed_km_per_s": 4.9, "lifetime_ps": 6.3, "percent_of_heat": 2.2}, {"branch": 3, "at": "q = (0, 0, 1/5)", "equivalent_wavevectors": 2, "frequency_cm-1": 22, "speed_km_per_s": 3.7, "lifetime_ps": 14, "percent_of_heat": 2.0}, {"branch": 3, "at": "q = (1/13, 0, 1/5)", "equivalent_wavevectors": 4, "frequency_cm-1": 42, "speed_km_per_s": 4.5, "lifetime_ps": 4.4, "percent_of_heat": 2.0}], "heat_capacity_weighted_anharmonic_linewidth_percent_of_frequency": 7.7, "cubic_forces_at_classical_thermal_displacements_percent_of_harmonic": 26, "four_phonon_percent_of_heat_carrying_phonons_scattering": 17, "tunnelling_percent_of_conductivity": 33}, "structure": {"cell": {"a": 3.579, "b": 14.394, "c": 11.633}, "sites": [["Ba", "4a", 0, 0.1033, 0], ["Ba", "4a", 0, 0.1434, 0.3968], ["Y", "4a", 0, 0.2171, 0.6766], ["In", "4a", 0, 0.4766, 0.2319], ["O", "4a", 0, 0.055, 0.6467], ["O", "4a", 0, 0.2782, 0.0497], ["O", "4a", 0, 0.3186, 0.2963], ["O", "4a", 0, 0.3722, 0.6927], ["O", "4a", 0, 0.4912, 0.9044]], "relaxed_in": "r²SCAN", "starting_structure": "a calculated one from the Alexandria database"}, "ground_state": {"method": "r²SCAN", "program": "dft", "energy_above_hull_meV_per_atom": 41, "magnetic_order": "none"}, "notes_on_the_results": {"notes": ["The conductivity would be 15% higher without four-phonon scattering, and 1% lower in the relaxation-time approximation.", "Our own correction for the longest sound waves, which phono3py's mesh samples poorly, gives 9% of the conductivity.", "The grains' walls are taken to scatter every phonon. The conductivity in grains includes 0.47 W/(m K) of tunnelling, which was calculated again with the walls' scattering added to the modes' widths. The values by axis within one grain include tunnelling.", "Tunnelling isn't calculated again for the mean values without four-phonon scattering and with one isotope of each element, but is held at 0.47 W/(m K).", "By the fitted force constants, the lowest optical mode at Γ is 48 cm⁻¹, moving the atoms mostly along a, with 60% of its kinetic energy on Ba (55% on Ba1), 17% on Y, 12% on O and 11% on In; and the lowest mode of the waves that double the cell, at q = (0, 0, 1/2), is 29 cm⁻¹, moving the atoms mostly along a, with 53% of its kinetic energy on Ba (29% on Ba1 and 24% on Ba2), 18% on In, 16% on Y and 13% on O. Under 40 cm⁻¹ the fit can be off by tens of cm⁻¹, and can hide a weak instability. A mode can be low because its atoms are heavy, so these shares needn't show which atom is held most loosely.", "At 600 K its phonons are strongly damped. Heat then also shifts their frequencies, which is left out, and can change the value by a third or more.", "A separate calculation of its harmonic spectrum, by frozen waves, found no imaginary mode at its own wavevectors."]}, "run_times": {"this_property": ["Drawing of randomly displaced supercells: 2 s on 4 vCPUs (AMD EPYC).", "r²SCAN single point, 70 runs: from 8 s (90 atoms, 2 k-points) to 33 s (90 atoms, 2×2×2 k-mesh) on 16 vCPUs (AMD EPYC), summing to 15 min.", "r²SCAN single point, 12 runs: from 18 s to 19 s (both of those: 54 atoms, 4 k-points) on 4 vCPUs (AMD EPYC), summing to 3.7 min.", "r²SCAN DFPT permittivity and Born charges with their ground state (18 atoms, 40 k-points, further k-points of its own for the field's response): 24 s on 16 vCPUs (AMD EPYC).", "phono3py and FourPhonon, phonon Boltzmann transport with three-phonon scattering and randomly sampled four-phonon processes, after a fit of force constants to given forces (18 atoms, 390 three-phonon q-points): 5.4 min on 16 vCPUs (AMD EPYC).", "Together these used 5.9 vCPU-hours."]}}